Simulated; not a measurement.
{"material": "P4₂/mnm TaO₂(100) on P6/mmm LaCu₂(10-11)", "family": "joints between two conductors", "design": {"substrate": "LaCu2", "film": "TaO2", "fit": 1}, "method": "One abrupt interface between two stoichiometric slabs in vacuum, at 0 K, with the film strained to the substrate. Indices are on the axes of each space group's standard setting. Each crystal was relaxed beforehand in r²SCAN+rVV10 in VASP. The learned potential PET-MAD ranked its faces and endings, and with D3 chose the arrangement, and but for magnetic metals and some other magnets set the film's thinning and inner displacements and each slab's far face, which DFT holds as they are. r²SCAN+rVV10 in our DFT code (PAW, 480 eV, dipole correction) relaxed up to 6 Å on each side of the interface, and the same atoms of each slab alone, for up to three pairs of endings. The values are those of the pair with the highest work of separation less the cost of its two cuts, which is the potential's less what the bare slabs gain in DFT.", "check_against_measurements": {"summary": "The works were compared with published values for 30 pairs. The 6 pairs of solid elements, whose values rest on estimated surface energies, were 0.27 J/m² off (root mean square), but the 24 of a metal on a carbide, nitride or boride, mostly measured as liquid drops and then raised by 28% (the median by which the solid metals' calculated surface energies exceed their liquids' measured surface tensions), were 1.3 J/m² too high on average, and their differences hardly beat predicting none (1.15 against 1.26 J/m²). The work functions of 41 faces, nearly all of elements, were 0.31 eV off, and 0.11 eV too low on average. Works between other compounds, and the distance, are unchecked. About a fifth of the library was added after this comparison: most of its magnets, ordered alloys and semimetals, every crystal of over 24 atoms, and those with Pr, Nd or a noble gas.", "properties": {"work of separation": {"bar": "missed, with an error in a change of 1.18 J/m², against a bar of 0.45 and 1.44 for predicting no change", "least_change_taken_as_resolved": "1.45 J/m²"}, "contact potential": {"bar": "missed, with an error in a change of 0.41 eV, against a bar of 0.30 and 0.82 for predicting no change", "least_change_taken_as_resolved": "0.45 eV"}}}, "warnings": ["Nothing tests how far the two crystals would react in time, or whether this interface could be grown. Other faces, endings or oxygen contents can give very different values."], "caution": "Some of these results are doubtful; see the notes after them.", "substrate": {"formula": "LaCu2", "space_group": "P6/mmm", "lattice_lengths_A": [4.283, 4.283, 3.848], "face": "(10-11)", "cells_in_the_ending": 1, "outer_planes_before_relaxing": "Cu, La at 0.4 Å, Cu at 0.9 Å, Cu at 2.7 Å", "on_the_relaxed_bare_face": "each element's outermost atom lies at a depth of 0.0 Å for Cu and 0.2 Å for La", "bare_work_function_eV": 3.19}, "film": {"formula": "TaO2", "space_group": "P4_2/mnm", "lattice_lengths_A": [4.948, 4.948, 2.853], "face": "(100)", "cells_in_the_ending": 1, "outer_planes_before_relaxing": "O, Ta at 1.1 Å, O at 2.1 Å, O at 2.5 Å", "on_the_relaxed_bare_face": "each element's outermost atom lies at a depth of 0.0 Å for O and 1.4 Å for Ta", "note": "The lattice lengths are the unstrained crystal's, and the bare levels the strained film's.", "bare_work_function_eV": 4.82}, "fit": "5 cells of TaO₂(100) on 3 of LaCu₂(10-11), with [011] along [11-2-3], in 68.7 Å² and 120 atoms; the film is strained by +1.5% and −4.1% in the plane and +1.0% along its normal", "values": {"work_of_separation_J_per_m2": 1.48, "shortest_distance_across_A": 2.2, "contact_potential_eV": 1.63}, "standard_errors": {}, "definitions": {"work_of_separation_J_per_m2": "The energy to part the interface into two relaxed slabs, with the film still strained.", "shortest_distance_across_A": "The shortest distance between an atom of the substrate and one of the film.", "contact_potential_eV": "The film's work function less the substrate's, on the bare faces that join."}, "search": ["the learned potential PET-MAD, with D3's dispersion, relaxed 32 placings, and has a work of separation of 1.28 J/m² for this one", "LaCu₂ ends, before relaxing and in one cell of its face, in Cu, La at 0.4 Å, Cu at 0.9 Å, Cu at 2.7 Å", "TaO₂ ends, before relaxing and in one cell of its face, in O, Ta at 1.1 Å, O at 2.1 Å, O at 2.5 Å"], "other_endings": [], "bonding": "shortest distance across 2.20 Å (O–Cu, the film's atom first); contacts within 1.17 times their covalent radii and 0.7 Å of both atoms' shortest: O–Cu 1.5 per nm² at 2.20 Å, O–La 8.7 per nm² at 2.32–2.67 Å, Ta–Cu 4.4 per nm² at 2.85–3.49 Å", "structure": {"cell_A": [[-2.142, 5.345, 0.0], [-10.708, -5.345, 0.0], [0.0, 0.0, 38.4]], "symbols": "Cu La Cu Cu La Cu Cu La Cu Cu La Cu Cu La Cu Cu La Cu Cu La Cu Cu La Cu Cu La Cu Cu La Cu Cu La Cu Cu La Cu Cu La Cu Cu La Cu Cu La Cu O Ta O O Ta O O Ta O O Ta O O Ta O O Ta O O Ta O O Ta O O Ta O O Ta O O Ta O O Ta O O Ta O O Ta O O Ta O O Ta O O Ta O O Ta O O Ta O O Ta O O Ta O O Ta O O Ta O O Ta O O Ta O", "substrate_atoms": 45, "positions_from_the_learned_potential_A": [[-6.43, 2.3, 6.63], [-4.29, 0.13, 6.75], [-4.29, 3.25, 7.24], [-2.14, -0.14, 8.83], [-6.43, 2.94, 9.46], [-4.28, 0.73, 9.76], [-4.28, 2.44, 11.59], [-6.42, 0.2, 12.03], [-4.28, -2.05, 12.48], [-4.24, -0.42, 14.37], [-4.18, 2.65, 14.48], [-6.45, 0.61, 15.11], [-6.4, 2.63, 16.54], [-8.65, 0.27, 17.3], [-4.23, 3.63, 17.02], [-2.15, 2.3, 6.63], [-10.71, -5.21, 6.75], [-10.72, -2.09, 7.24], [-10.71, -0.14, 8.83], [-2.14, 2.94, 9.46], [-10.71, -4.62, 9.76], [-10.71, -2.91, 11.59], [-2.14, 0.2, 12.03], [-2.14, 3.3, 12.48], [-2.1, 4.99, 14.33], [-10.76, -2.59, 14.74], [-2.06, 0.31, 15.42], [-2.04, 2.31, 16.87], [-4.35, 0.37, 17.42], [-10.74, -2.62, 18.23], [-8.57, -3.04, 6.63], [-8.57, 0.13, 6.75], [-6.43, -2.09, 7.24], [-6.42, -0.14, 8.83], [-8.57, -2.41, 9.46], [-8.57, 0.73, 9.76], [-6.42, -2.91, 11.59], [-10.71, 0.2, 12.03], [-8.57, -2.05, 12.48], [-8.63, -0.27, 14.25], [-6.51, -2.46, 14.6], [-10.74, 0.61, 15.23], [-8.76, -2.81, 16.87], [-12.54, -0.11, 17.79], [-6.5, -2.02, 17.48], [-8.01, 1.91, 31.77], [-9.16, 1.07, 30.45], [-5.46, -0.25, 29.71], [-8.12, 0.18, 29.13], [-6.36, 0.52, 28.04], [-6.3, -1.29, 27.05], [-7.41, 1.41, 26.65], [-9.13, 1.04, 25.56], [-5.32, -0.38, 24.53], [-8.14, 0.19, 24.07], [-6.37, 0.44, 23.1], [-6.23, -1.37, 22.02], [-7.21, 1.17, 21.38], [-9.12, 1.02, 20.72], [-4.86, -0.75, 19.45], [-4.15, -1.3, 31.77], [-5.3, -2.14, 30.45], [-3.75, 1.89, 29.71], [-6.41, 2.32, 29.13], [-4.65, 2.66, 28.04], [-4.59, 0.85, 27.05], [-5.69, 3.55, 26.65], [-5.28, -2.16, 25.56], [-3.61, 1.77, 24.54], [-6.37, 2.29, 24.04], [-4.55, 2.68, 23.1], [-4.55, 0.82, 22.11], [-5.49, 3.34, 21.39], [-5.23, -2.27, 20.69], [-3.15, 1.21, 19.38], [-2.44, 0.84, 31.77], [-3.59, 0.0, 30.45], [-2.03, 4.03, 29.71], [-2.55, -0.88, 29.13], [-2.94, 4.8, 28.04], [-2.88, 2.99, 27.05], [-1.84, 0.34, 26.65], [-3.56, -0.02, 25.56], [-1.89, 3.91, 24.53], [-2.56, -0.89, 24.07], [-2.91, 4.77, 23.03], [-2.83, 2.94, 22.02], [-1.7, 0.32, 21.42], [-3.55, -0.07, 20.82], [-2.07, 4.14, 19.77], [-11.43, -2.37, 31.77], [-1.87, 2.14, 30.45], [-11.03, 0.82, 29.71], [-0.84, 1.25, 29.13], [-9.79, -3.75, 28.04], [-11.87, -0.22, 27.05], [-10.83, -2.86, 26.65], [-1.85, 2.11, 25.56], [-10.88, 0.71, 24.54], [-0.83, 1.23, 24.1], [-9.82, -3.79, 23.09], [-11.81, -0.23, 22.06], [-10.8, -2.9, 21.59], [-1.8, 2.23, 20.48], [-10.25, 0.27, 19.21], [-9.72, -0.23, 31.77], [-10.87, -1.07, 30.45], [-7.17, -2.39, 29.71], [-9.83, -1.95, 29.13], [-8.08, -1.61, 28.04], [-8.02, -3.42, 27.05], [-9.12, -0.73, 26.65], [-10.85, -1.09, 25.56], [-7.02, -2.51, 24.5], [-9.79, -1.97, 24.09], [-8.03, -1.6, 23.07], [-8.05, -3.43, 21.99], [-8.93, -0.88, 21.37], [-10.85, -1.12, 20.59], [-8.41, 2.15, 19.23]], "relaxed_positions_A": [[-6.43, 2.3, 6.63], [-4.29, 0.13, 6.75], [-4.29, 3.25, 7.24], [-2.14, -0.14, 8.83], [-6.43, 2.94, 9.46], [-4.28, 0.73, 9.76], [-4.28, 2.44, 11.59], [-6.42, 0.2, 12.03], [-4.28, -2.05, 12.48], [-4.23, -0.48, 14.43], [-4.17, 2.61, 14.54], [-6.43, 0.61, 15.1], [-6.42, 2.67, 16.54], [-8.58, 0.13, 17.31], [-4.22, 3.55, 17.09], [-2.15, 2.3, 6.63], [-10.71, -5.21, 6.75], [-10.72, -2.09, 7.24], [-10.71, -0.14, 8.83], [-2.14, 2.94, 9.46], [-10.71, -4.62, 9.76], [-10.71, -2.91, 11.59], [-2.14, 0.2, 12.03], [-2.14, 3.3, 12.48], [-2.13, 4.99, 14.33], [-10.78, -2.59, 14.78], [-2.07, 0.27, 15.48], [-2.04, 2.29, 16.96], [-4.34, 0.33, 17.56], [-10.67, -2.58, 18.24], [-8.57, -3.04, 6.63], [-8.57, 0.13, 6.75], [-6.43, -2.09, 7.24], [-6.42, -0.14, 8.83], [-8.57, -2.41, 9.46], [-8.57, 0.73, 9.76], [-6.42, -2.91, 11.59], [-10.71, 0.2, 12.03], [-8.57, -2.05, 12.48], [-8.62, -0.27, 14.23], [-6.52, -2.48, 14.63], [-10.74, 0.57, 15.2], [-8.67, -2.94, 16.88], [-12.6, -0.04, 17.78], [-6.5, -2.08, 17.58], [-8.0, 1.89, 31.77], [-9.15, 1.05, 30.45], [-5.46, -0.27, 29.71], [-8.12, 0.16, 29.13], [-6.36, 0.5, 28.04], [-6.3, -1.31, 27.05], [-7.4, 1.39, 26.65], [-9.13, 1.02, 25.56], [-5.29, -0.45, 24.47], [-8.05, 0.15, 24.1], [-6.34, 0.45, 23.08], [-6.29, -1.33, 21.91], [-7.38, 1.2, 21.52], [-9.18, 0.98, 20.63], [-4.66, -0.79, 19.58], [-4.15, -1.32, 31.77], [-5.3, -2.16, 30.45], [-3.74, 1.87, 29.71], [-6.4, 2.3, 29.13], [-4.65, 2.64, 28.04], [-4.59, 0.83, 27.05], [-5.69, 3.52, 26.65], [-5.27, -2.19, 25.56], [-3.56, 1.71, 24.49], [-6.35, 2.23, 24.08], [-4.56, 2.64, 23.02], [-4.46, 0.68, 22.07], [-5.67, 3.11, 21.35], [-5.35, -2.35, 20.58], [-2.8, 0.92, 19.44], [-2.43, 0.82, 31.77], [-3.58, -0.02, 30.45], [-2.03, 4.0, 29.71], [-2.55, -0.91, 29.13], [-2.93, 4.77, 28.04], [-2.87, 2.97, 27.05], [-1.84, 0.32, 26.65], [-3.56, -0.05, 25.56], [-1.87, 3.86, 24.5], [-2.53, -1.01, 24.23], [-3.03, 4.67, 23.04], [-2.82, 2.93, 21.96], [-1.57, 0.5, 21.54], [-3.28, -0.29, 21.01], [-2.11, 4.12, 19.77], [-11.43, -2.39, 31.77], [-1.87, 2.12, 30.45], [-11.02, 0.8, 29.71], [-0.84, 1.23, 29.13], [-9.79, -3.78, 28.04], [-11.87, -0.24, 27.05], [-10.83, -2.89, 26.65], [-1.85, 2.09, 25.56], [-10.87, 0.71, 24.53], [-0.76, 1.14, 24.11], [-9.76, -3.68, 23.13], [-11.93, -0.14, 22.13], [-10.83, -2.78, 21.7], [-1.7, 2.24, 20.44], [-10.31, 0.09, 19.14], [-9.72, -0.25, 31.77], [-10.87, -1.09, 30.45], [-7.17, -2.41, 29.71], [-9.83, -1.98, 29.13], [-8.07, -1.64, 28.04], [-8.01, -3.45, 27.05], [-9.12, -0.75, 26.65], [-10.84, -1.12, 25.56], [-6.98, -2.56, 24.47], [-9.75, -1.93, 24.14], [-8.02, -1.64, 23.05], [-8.12, -3.42, 21.92], [-9.06, -0.81, 21.5], [-10.96, -1.01, 20.7], [-8.08, 1.76, 19.09]], "largest_force_eV_per_A": 0.062}, "notes_on_the_results": {"warnings": ["The joined cell has rearranged, moving an atom of O in TaO₂ by 1.5 Å, and another search could end elsewhere.", "Alone, the slab of TaO₂ has rearranged, moving an atom of O by 1.4 Å. Its bare levels are that slab's, and the work is measured against it."]}, "run_times": ["structure search with the learned potential PET-MAD and D3 (120 atoms): 394 s on 16 vCPUs (AMD EPYC).", "r²SCAN+rVV10 relaxation of a slab in our DFT code, 3 runs (45 to 120 atoms): 176 to 1,499 s each on 16 vCPUs (Intel Xeon).", "r²SCAN+rVV10 single point of a slab in our DFT code, 3 runs (45 to 120 atoms): 73 to 609 s each on 16 vCPUs (Intel Xeon)."]}